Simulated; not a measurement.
{"formula": "La3Ir2Zn9", "space_group": "Immm", "property": "plasma frequency and Fermi velocity", "method": {"name": "r²SCAN", "program": "The DFT code and BoltzTraP2 26.3.1", "known_error": "In our tests on 28 metals, its plasma frequencies missed the measured ones by 13% in the median and were mostly too high, most of all in the magnets Fe and FeSn, at 1.7 and 2.6 times the measured."}, "notes": ["BoltzTraP2 interpolated the bands from 6581 irreducible k-points. The sums over the Fermi surface are at 300 K, without spin–orbit coupling. The plasma frequency is Drude's, unscreened. All electrons are taken to have one mean free path λ, which isn't calculated. Correlations that make electrons heavier are left out."], "values": {"plasma_frequency_eV": 2.97, "rms_fermi_velocity_1e5_m_per_s": 3.29, "resistivity_times_mean_free_path_1e-16_ohm_m2": 20.5, "lowest_plasma_frequency_eV": 2.56, "highest_plasma_frequency_eV": 3.48, "resistivity_times_mean_free_path_along_best_axis_1e-16_ohm_m2": 15.9, "resistivity_times_mean_free_path_along_worst_axis_1e-16_ohm_m2": 26.3}, "structure": {"cell": {"a": 4.338, "b": 9.2, "c": 13.214}, "sites": [["La", "2a", 0, 0, 0], ["La", "4i", 0, 0, 0.3131], ["Ir", "4h", 0, 0.219, 0.5], ["Zn", "2d", 0.5, 0, 0.5], ["Zn", "8l", 0, 0.2826, 0.1199], ["Zn", "8l", 0, 0.3531, 0.3285]], "relaxed_in": "r²SCAN", "starting_structure": "a calculated one from the Alexandria database"}, "ground_state": {"method": "r²SCAN", "program": "dft", "energy_above_hull_meV_per_atom": 61, "magnetic_order": "none"}, "notes_on_the_results": {"notes": ["The plasma frequency is 3.48 eV along a, 2.81 along c and 2.56 along b, with a root mean square of 2.97. On their own k-mesh, these sums have 0.59 states per eV and atom at the Fermi level.", "The resistivity times λ is 15.9 × 10⁻¹⁶ Ω m² along a, 21.9 along c and 26.3 along b, with a harmonic mean of 20.5."]}, "run_times": {"this_property": ["r²SCAN single point with band energies, 15 runs (14 atoms, 189 k-points): from 6 s (bands at 54 k-points) to 72 s (bands at 1,645 k-points) on 16 vCPUs, summing to 10 min.", "BoltzTraP2, band interpolation and Boltzmann transport, 5 runs (14 atoms, 8 bands): from 3 s (54 irreducible k-points) to 38 s (2,349 irreducible k-points) on 4 vCPUs, summing to 55 s.", "BoltzTraP2, band interpolation and Boltzmann transport (14 atoms, 8 bands, 6,581 irreducible k-points): 2.4 min on 32 vCPUs (AMD EPYC).", "Together these used 4.0 vCPU-hours."]}}